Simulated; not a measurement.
{"formula": "C12H15F3N4O2Sn", "space_group": "P-1", "property": "electric field gradients and quadrupole couplings", "method": {"name": "r²SCAN+rVV10", "program": "dft", "known_error": "In our tests on 74 crystals, 83 quadrupole couplings of various elements lay typically 10% from the measured ones, and within 25% four times in five, though small ones can be far off."}, "notes": ["The gradients are for atoms at rest. Vzz is the tensor's principal value of largest size. A coupling is the size of eQVzz/h, for the isotope's tabulated quadrupole moment Q (Stone, IAEA, INDC(NDS)-0833, 2021). A site's number counts its element's sites in the structure's order.", "Spin–orbit coupling is left out, which can move the gradients at and beside Sn. In our tests it moved some heavy elements' by next to nothing, and Bi's in Bi₂Se₃ by over half.", "Our tests had no ²H, and no ¹⁴N in a molecule. Where water or a CH₃, NH₃ or NH₄ group turns, a measured coupling is an average, and can be far smaller.", "The remaining notes are on the crystal's structure and ground state.", "In a crystal of molecules, the gap in r²SCAN+rVV10 was typically 35 to 45% narrower than by G₀W₀ in our tests."], "caution": "Some of these results are doubtful; see the notes after them.", "structure": {"cell": {"a": 8.039, "b": 8.331, "c": 11.594, "alpha": 108.24, "beta": 100.47, "gamma": 105.69}, "sites": [["Sn", "2i", 0.1371, 0.0166, 0.2298], ["C", "2i", 0.1331, 0.4026, 0.244], ["C", "2i", 0.204, 0.5197, 0.8588], ["C", "2i", 0.2039, 0.6914, 0.8474], ["C", "2i", 0.2329, 0.738, 0.4961], ["C", "2i", 0.2554, 0.5638, 0.4855], ["C", "2i", 0.2604, 0.344, 0.167], ["C", "2i", 0.2688, 0.9716, 0.8502], ["C", "2i", 0.3069, 0.3281, 0.5181], ["C", "2i", 0.3221, 0.5077, 0.5789], ["C", "2i", 0.3515, 0.2011, 0.5728], ["C", "2i", 0.3449, 0.8479, 0.873], ["C", "2i", 0.3594, 0.1602, 0.8661], ["O", "2i", 0.2549, 0.1792, 0.1404], ["O", "2i", 0.3608, 0.4561, 0.1405], ["N", "2i", 0.0504, 0.7223, 0.8088], ["N", "2i", 0.0886, 0.8932, 0.8108], ["N", "2i", 0.2055, 0.4211, 0.3738], ["N", "2i", 0.2369, 0.2772, 0.3931], ["H", "2i", 0.093, 0.7296, 0.4898], ["H", "2i", 0.1331, 0.5334, 0.2446], ["H", "2i", 0.1261, 0.4026, 0.771], ["H", "2i", 0.1466, 0.4999, 0.9339], ["H", "2i", 0.2304, 0.1205, 0.5867], ["H", "2i", 0.2678, 0.7819, 0.4215], ["H", "2i", 0.2771, 0.1977, 0.801], ["H", "2i", 0.32, 0.8411, 0.5876], ["H", "2i", 0.3425, 0.5227, 0.8826], ["H", "2i", 0.3774, 0.5892, 0.6789], ["H", "2i", 0.3795, 0.2528, 0.9623], ["H", "2i", 0.3989, 0.1092, 0.5088], ["H", "2i", 0.454, 0.2748, 0.6646], ["H", "2i", 0.4866, 0.8687, 0.9021], ["H", "2i", 0.4905, 0.1766, 0.8487], ["F", "2i", 0.0242, 0.9003, 0.3322], ["F", "2i", 0.0388, 0.8036, 0.0741], ["F", "2i", 0.3614, -0.0226, 0.2838]], "relaxed_in": "r²SCAN+rVV10", "starting_structure": "a measured one from the Crystallography Open Database"}, "values": {"sites": {"Sn": {"Vzz_1e21_V_per_m2": -1.61, "asymmetry": 0.71}, "C1": {"Vzz_1e21_V_per_m2": -3.29, "asymmetry": 0.93}, "C2": {"Vzz_1e21_V_per_m2": 1.39, "asymmetry": 0.34}, "C3": {"Vzz_1e21_V_per_m2": -3.2, "asymmetry": 0.24}, "C4": {"Vzz_1e21_V_per_m2": 1.36, "asymmetry": 0.39}, "C5": {"Vzz_1e21_V_per_m2": -3.12, "asymmetry": 0.19}, "C6": {"Vzz_1e21_V_per_m2": 3.14, "asymmetry": 0.59}, "C7": {"Vzz_1e21_V_per_m2": -2.93, "asymmetry": 0.75}, "C8": {"Vzz_1e21_V_per_m2": -2.77, "asymmetry": 0.83}, "C9": {"Vzz_1e21_V_per_m2": 1.13, "asymmetry": 0.57}, "C10": {"Vzz_1e21_V_per_m2": 1.35, "asymmetry": 0.18}, "C11": {"Vzz_1e21_V_per_m2": 1.24, "asymmetry": 0.7}, "C12": {"Vzz_1e21_V_per_m2": 1.41, "asymmetry": 0.11}, "O1": {"Vzz_1e21_V_per_m2": 12.0, "asymmetry": 0.48, "isotope": "17O", "quadrupole_coupling_size_MHz": 7.41, "highest_NQR_line_MHz": 2.13}, "O2": {"Vzz_1e21_V_per_m2": -14.8, "asymmetry": 0.04, "isotope": "17O", "quadrupole_coupling_size_MHz": 9.14, "highest_NQR_line_MHz": 2.74}, "N1": {"Vzz_1e21_V_per_m2": -9.23, "asymmetry": 0.49, "Vzz_axis": "at 88° to its shortest bond (to C)", "isotope": "14N", "quadrupole_coupling_size_MHz": 4.56, "highest_NQR_line_MHz": 3.97}, "N2": {"Vzz_1e21_V_per_m2": 8.39, "asymmetry": 0.26, "Vzz_axis": "at 59° to its shortest bond (to C)", "isotope": "14N", "quadrupole_coupling_size_MHz": 4.15, "highest_NQR_line_MHz": 3.38}, "N3": {"Vzz_1e21_V_per_m2": -8.72, "asymmetry": 0.47, "Vzz_axis": "at 88° to its shortest bond (to C)", "isotope": "14N", "quadrupole_coupling_size_MHz": 4.31, "highest_NQR_line_MHz": 3.74}, "N4": {"Vzz_1e21_V_per_m2": 8.41, "asymmetry": 0.12, "Vzz_axis": "at 58° to its shortest bond (to C)", "isotope": "14N", "quadrupole_coupling_size_MHz": 4.16, "highest_NQR_line_MHz": 3.24}, "H1": {"Vzz_1e21_V_per_m2": 2.75, "asymmetry": 0.03, "isotope": "2H", "quadrupole_coupling_size_MHz": 0.19, "highest_NQR_line_MHz": 0.144}, "H2": {"Vzz_1e21_V_per_m2": 2.63, "asymmetry": 0.06, "isotope": "2H", "quadrupole_coupling_size_MHz": 0.182, "highest_NQR_line_MHz": 0.139}, "H3": {"Vzz_1e21_V_per_m2": 2.69, "asymmetry": 0.04, "isotope": "2H", "quadrupole_coupling_size_MHz": 0.186, "highest_NQR_line_MHz": 0.141}, "H4": {"Vzz_1e21_V_per_m2": 2.74, "asymmetry": 0.03, "isotope": "2H", "quadrupole_coupling_size_MHz": 0.189, "highest_NQR_line_MHz": 0.144}, "H5": {"Vzz_1e21_V_per_m2": 2.69, "asymmetry": 0.04, "isotope": "2H", "quadrupole_coupling_size_MHz": 0.186, "highest_NQR_line_MHz": 0.141}, "H6": {"Vzz_1e21_V_per_m2": 2.74, "asymmetry": 0.05, "isotope": "2H", "quadrupole_coupling_size_MHz": 0.189, "highest_NQR_line_MHz": 0.144}, "H7": {"Vzz_1e21_V_per_m2": 2.81, "asymmetry": 0.04, "isotope": "2H", "quadrupole_coupling_size_MHz": 0.194, "highest_NQR_line_MHz": 0.148}, "H8": {"Vzz_1e21_V_per_m2": 2.73, "asymmetry": 0.05, "isotope": "2H", "quadrupole_coupling_size_MHz": 0.189, "highest_NQR_line_MHz": 0.144}, "H9": {"Vzz_1e21_V_per_m2": 2.72, "asymmetry": 0.05, "isotope": "2H", "quadrupole_coupling_size_MHz": 0.188, "highest_NQR_line_MHz": 0.143}, "H10": {"Vzz_1e21_V_per_m2": 2.97, "asymmetry": 0.06, "isotope": "2H", "quadrupole_coupling_size_MHz": 0.205, "highest_NQR_line_MHz": 0.157}, "H11": {"Vzz_1e21_V_per_m2": 2.68, "asymmetry": 0.03, "isotope": "2H", "quadrupole_coupling_size_MHz": 0.186, "highest_NQR_line_MHz": 0.14}, "H12": {"Vzz_1e21_V_per_m2": 2.77, "asymmetry": 0.03, "isotope": "2H", "quadrupole_coupling_size_MHz": 0.192, "highest_NQR_line_MHz": 0.145}, "H13": {"Vzz_1e21_V_per_m2": 2.74, "asymmetry": 0.03, "isotope": "2H", "quadrupole_coupling_size_MHz": 0.189, "highest_NQR_line_MHz": 0.143}, "H14": {"Vzz_1e21_V_per_m2": 2.91, "asymmetry": 0.07, "isotope": "2H", "quadrupole_coupling_size_MHz": 0.201, "highest_NQR_line_MHz": 0.154}, "H15": {"Vzz_1e21_V_per_m2": 2.75, "asymmetry": 0.03, "isotope": "2H", "quadrupole_coupling_size_MHz": 0.19, "highest_NQR_line_MHz": 0.144}, "F1": {"Vzz_1e21_V_per_m2": 11.8, "asymmetry": 0.03}, "F2": {"Vzz_1e21_V_per_m2": 12.6, "asymmetry": 0.01}, "F3": {"Vzz_1e21_V_per_m2": 12.0, "asymmetry": 0.01}}}, "ground_state": {"method": "r²SCAN+rVV10", "program": "dft", "energy_above_hull_meV_per_atom": 226, "magnetic_order": "none"}, "notes_on_the_results": {"notes": ["By Löwdin's projections, N1's p orbital along the axis of Vzz holds 1.53 electrons, and the two across it 1.12 each on average; N3's p orbital along the axis of Vzz holds 1.53 electrons, and the two across it 1.12 each on average; N4's p orbital along the axis of Vzz holds 1.02 electrons, and the two across it 1.43 each on average. These counts move charge from anions to cations, so they compare only between sites with like neighbours, and to about 0.03 electron. In our tests such counts followed large changes of a gradient, but not always those of about 10%.", "Where the asymmetry is near 1, Vzz's sign and axis say little.", "The remaining notes are on the crystal's structure and ground state.", "The crystal's relaxation moved far from the starting structure."]}, "run_times": {"this_property": ["r²SCAN+rVV10 single point with electric field gradients (74 atoms, 75 k-points): 56 s on 16 vCPUs (Intel Xeon).", "r²SCAN+rVV10 single point (74 atoms, 75 k-points): 55 s on 16 vCPUs (AMD EPYC).", "Together these used 30 vCPU-minutes."]}}